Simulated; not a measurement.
{"formula": "CsBaPTe4", "space_group": "P2_1/m", "property": "relaxed structure and formation energy", "method": {"name": "r²SCAN+rVV10", "program": "dft"}, "notes": ["DFT took every step of the relaxation. No distortion of lower symmetry was looked for, except any that an order of spins or orbitals brings, so the crystal may be unstable against one.", "The values with spin–orbit coupling rest on a further run, with no atom moved. All the others leave it out.", "The hull is built from a list of measured and predicted phases of these elements, in the same method. Most of those were relaxed by a learned potential and then loosely by DFT, which in a few left the potential's cell as it was.", "A label such as Te1 counts that element's sites, in the structure's order.", "The formation energy is relative to bcc Cs, bcc Ba, black P (measured enthalpies usually start from red P or else from white P, which lies higher) and trigonal Te.", "Our list of phases has no other structure of this formula, so none was compared."], "caution": "Some of these results are doubtful; see the notes after them.", "structure": {"cell": {"a": 7.277, "b": 7.689, "c": 10.594, "beta": 109.81}, "sites": [["Cs", "2e", 0.1875, 0.25, 0.4108], ["Ba", "2e", 0.2905, 0.25, 0.9637], ["P", "2e", 0.6749, 0.25, 0.7898], ["Te", "2e", 0.8418, 0.25, 0.0357], ["Te", "2e", 0.9008, 0.25, 0.6652], ["Te", "4f", 0.4649, -0.0083, 0.7394]], "relaxed_in": "r²SCAN+rVV10", "before_relaxation": {"source": "a guess, made by putting other elements into a known structure and scaling its cell", "space_group": "P2_1/m", "cell": {"a": 7.636, "b": 7.67, "c": 10.949, "beta": 106.86}, "sites": [["Cs", "2e", 0.2244, 0.25, 0.4354], ["Ba", "2e", 0.2712, 0.25, 0.9605], ["P", "2e", 0.6876, 0.25, 0.8064], ["Te", "2e", 0.8381, 0.25, 0.0303], ["Te", "2e", 0.8931, 0.25, 0.6812], ["Te", "4f", 0.4939, 0.0009, 0.7623]]}}, "values": {"formation_energy_eV_per_atom": -0.898, "energy_above_hull_meV_per_atom": 60, "cohesive_energy_eV_per_atom": 3.26, "band_gap_eV": 0.42, "gap_is_direct": true, "least_direct_gap_eV": 0.42, "density_g_per_cm3": 4.83, "volume_Å3_per_atom": 39.83, "magnetic_order": "none", "formation_energy_with_spin_orbit_eV_per_atom": -0.897, "band_gap_with_spin_orbit_eV": 0.46, "least_direct_gap_with_spin_orbit_eV": 0.46, "dimensions_of_bonding": 3, "is_polar": false, "nearest_neighbours_Å": {"P–Te": 2.43, "Ba–Te": 3.46, "Cs–Te": 3.89}, "neighbours": {"Cs": "8 Te at 3.89 to 3.94 Å", "Ba": "9 Te at 3.46 to 3.96 Å", "P": "4 Te (1 at 2.43, 2 at 2.45 and 1 at 2.47 Å)", "Te1": "1 P at 2.47 Å, 4 Ba (1 at 3.60, 1 at 3.82 and 2 at 3.96 Å) and 1 Cs at 3.92 Å", "Te2": "1 P at 2.43 Å, 1 Ba at 3.46 Å and 3 Cs (1 at 3.93 and 2 at 3.94 Å)", "Te3": "1 P at 2.45 Å, 2 Ba at 3.57 and 3.64 Å and 2 Cs at 3.89 and 3.92 Å"}, "shortest_distances_of_other_pairs_Å": {"Ba–P": 3.84, "Cs–P": 4.36}, "lowest_mixture_of_other_formulas": [{"formula": "Cs2Te5", "space_group": "Cmcm", "share_of_atoms": 0.5, "formation_energy_eV_per_atom": -0.686, "structure_is_from": "the Materials Project"}, {"formula": "BaP4Te2", "space_group": "Pnma", "share_of_atoms": 0.25, "formation_energy_eV_per_atom": -0.641, "structure_is_from": "the Materials Project"}, {"formula": "BaTe", "space_group": "Fm-3m", "share_of_atoms": 0.143, "formation_energy_eV_per_atom": -2.114, "structure_is_from": "the Materials Project"}, {"formula": "BaTe2", "space_group": "I4/mcm", "share_of_atoms": 0.107, "formation_energy_eV_per_atom": -1.433, "structure_is_from": "the Materials Project"}], "energy_above_that_mixture_meV_per_atom": 60}, "notes_on_the_results": {"notes": ["With a gap as narrow as this crystal's, r²SCAN+rVV10 can put the wrong valley lowest, as it does in Ge.", "Started from a learned potential's guess instead, DFT relaxes the crystal into another form, which isn't clearly lower.", "No moments survive from a start with parallel spins.", "The band gap is direct, at the zone-boundary point k = (0.5, 0, 0). Here k is in the reciprocal axes of the conventional cell.", "Spin–orbit coupling changes the gap by at most a third, and on average narrows the direct gaps by under a third of the least one, so the bands are taken not to be inverted by it.", "In r²SCAN+rVV10, a gap as narrow as this crystal's is often half the real one, or less."], "on_the_method": {"known_error": "On compounds with a large volume per atom in our tests, it missed measured formation enthalpies by 0.06 eV per atom and volumes by 1.7% on average. Its competing phases and elements may have used any of our builds. Put on one zero, their energies agreed within 0.13 meV per atom in nine of ten, but about one magnetic run in fifty ended in another state."}}, "run_times": {"relaxation_and_ground_state": ["The learned potential PET-MAD, first guess at the structure, which DFT may not use (14 atoms): 10 s on 4 vCPUs (Intel Xeon).", "r²SCAN+rVV10 single point, 2 runs (14 atoms, 24 k-points, spin-polarised): 10 s (light settings) and 21 s on 16 vCPUs (Intel Xeon).", "r²SCAN+rVV10 single point, 3 runs (14 atoms): from 22 s (24 k-points) to 28 s (18 k-points, spin-polarised) on 4 vCPUs (Intel Xeon), summing to 73 s.", "r²SCAN+rVV10 relaxation, 6 runs (14 atoms): from 6 s (24 k-points, 2 steps) to 26 s (36 k-points, 7 steps) on 16 vCPUs (Intel Xeon), summing to 1.7 min.", "r²SCAN+rVV10 single point with band energies, 3 runs (14 atoms, 54 k-points): from 13 s (bands at 18 k-points) to 28 s (bands at 107 k-points) on 16 vCPUs (Intel Xeon), summing to 56 s.", "r²SCAN+rVV10+SOC single point with band energies, 2 runs (14 atoms, 24 k-points): 13 s (with a search for the band edges over many further k-points) and 28 s (bands at 12 k-points) on 16 vCPUs.", "Together these used 67 vCPU-minutes."]}}